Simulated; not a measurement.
{"formula": "Hf2NbSn", "space_group": "P4/mmm", "property": "relaxed structure and formation energy", "method": {"name": "r²SCAN", "program": "dft", "known_error": "On alloys and other crystals with few anions or none in our tests, it missed measured formation enthalpies by 0.05 eV per atom and volumes by 1.5% on average. Its competing phases and elements may have used any of our builds. Put on one zero, their energies agreed within 0.13 meV per atom in nine of ten, but about one magnetic run in fifty ended in another state."}, "notes": ["A learned potential took the relaxation's first steps, and DFT finished it. No distortion of lower symmetry was looked for, except any that an order of spins or orbitals brings, so the crystal may be unstable against one.", "The values with spin–orbit coupling rest on a further run, with no atom moved. All the others leave it out.", "The hull is built from a list of measured and predicted phases of these elements, in the same method. Most of those were relaxed by a learned potential and then loosely by DFT, which in a few left the potential's cell as it was.", "In our tests the cohesive energies of 22 transition metals missed by 0.4 eV per atom on average, and a compound carries its elements' errors in proportion.", "The states at the Fermi level are averaged over about 0.1 eV.", "The formation energy is relative to hcp Hf, bcc Nb and grey Sn.", "r²SCAN puts grey tin, the reference for Sn, about 0.1 eV per atom too far below white tin, the metal (against the real difference in Mehl et al., arXiv:2010.07168). So a metal's formation energy can be about 0.1 eV too high for each Sn atom, as our fit to measured intermetallics also finds, with a wide scatter. That changes its energy above the hull only where elemental Sn is a competing phase."], "values": {"formation_energy_eV_per_atom": -0.277, "energy_above_hull_meV_per_atom": 12, "cohesive_energy_eV_per_atom": 5.88, "band_gap_eV": 0.0, "states_at_fermi_level_per_eV_per_atom": 0.63, "unenhanced_sommerfeld_coefficient_mJ_per_K2_per_mol_of_atoms": 1.48, "density_g_per_cm3": 11.58, "volume_Å3_per_atom": 20.39, "magnetic_order": "none", "formation_energy_with_spin_orbit_eV_per_atom": -0.281, "band_gap_with_spin_orbit_eV": 0.0, "states_at_fermi_level_with_spin_orbit_per_eV_per_atom": 0.64, "dimensions_of_bonding": 3, "is_polar": false, "nearest_neighbours_Å": {"Hf–Nb": 3.0, "Hf–Sn": 3.0}, "neighbours": {"Hf": "4 Nb at 3.00 Å, 4 Sn at 3.00 Å and 4 Hf at 3.27 Å [cuboctahedron]", "Nb": "8 Hf at 3.00 Å and 4 Sn at 3.27 Å [cuboctahedron]", "Sn": "8 Hf at 3.00 Å and 4 Nb at 3.27 Å [cuboctahedron]"}, "shortest_distances_of_other_pairs_Å": {"Nb–Nb": 3.81, "Sn–Sn": 3.81}, "lowest_mixture_of_other_formulas": [{"formula": "Hf5Sn3", "space_group": "P6_3/mcm", "share_of_atoms": 0.667, "formation_energy_eV_per_atom": -0.433, "structure_is_from": "the Materials Project"}, {"formula": "Nb", "share_of_atoms": 0.25}, {"formula": "Hf", "share_of_atoms": 0.083}], "energy_above_that_mixture_meV_per_atom": 12}, "structure": {"cell": {"a": 4.625, "c": 3.813}, "sites": [["Hf", "2e", 0, 0.5, 0.5], ["Nb", "1a", 0, 0, 0], ["Sn", "1c", 0.5, 0.5, 0]], "relaxed_in": "r²SCAN", "before_relaxation": {"source": "a calculated one from the Alexandria database", "space_group": "P4/mmm", "cell": {"a": 4.639, "c": 3.831}, "sites": [["Hf", "2e", 0, 0.5, 0.5], ["Nb", "1a", 0, 0, 0], ["Sn", "1c", 0.5, 0.5, 0]]}}, "notes_on_the_results": {"notes": ["Another structure of this formula, one from OQMD in space group P4/mmm too but with its atoms arranged differently, lies 5 meV per atom below the crystal. That structure has a formation energy of −0.282 eV per atom and 20.7 Å³ per atom, and is listed with 4 atoms in its primitive cell. On its own mesh of k-points, that structure's gap is zero in r²SCAN.", "No lower state came from starting with parallel or opposed spins."]}, "run_times": {"relaxation_and_ground_state": ["The learned potential PET-MAD, first guess at the structure, which DFT may not use (4 atoms): 12 s on 4 vCPUs (AMD EPYC).", "r²SCAN single point, 10 runs: from 5 s (4 atoms, 384 k-points, light settings) to 19 s (8 atoms, 192 k-points, spin-polarised, light settings) on 4 vCPUs (AMD EPYC), summing to 1.8 min.", "r²SCAN relaxation (4 atoms, 432 k-points, 6 steps): 12 s on 4 vCPUs (AMD EPYC).", "r²SCAN relaxation (4 atoms, 2,400 k-points, 5 steps): 11 s on 16 vCPUs (Intel Xeon).", "r²SCAN single point with band energies (4 atoms, 504 k-points, bands at 246 k-points): 11 s on 4 vCPUs (AMD EPYC).", "r²SCAN single point with density of states (4 atoms, 2,000 k-points): 14 s on 4 vCPUs (AMD EPYC).", "r²SCAN+SOC single point with density of states (4 atoms, 2,000 k-points): 14 s on 16 vCPUs (AMD EPYC).", "Together these used 17 vCPU-minutes."]}}